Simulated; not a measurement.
{"formula": "CaTiSiO5", "space_group": "C2/c", "property": "relaxed structure and ground state", "method": {"name": "BEEF-vdW", "program": "VASP 6.6.1", "in_general": "The crystal is relaxed with density functional theory in VASP, a plane-wave PAW code, using BEEF-vdW, a nonlocal van der Waals functional that was trained on molecules, solids and surfaces, with spin. DFT starts from a learned potential's guess (PET-MAD or PET-OMat) where that lies near the starting structure, and from the starting structure too where the guess goes far. A few collinear magnetic orders are tried wherever a moment survives, and the relaxation keeps the starting symmetry unless such an order lowers it. All this is at 0 K, for perfectly ordered crystals, without zero-point energy, spin–orbit coupling or a Hubbard U. VASP gives the energies, forces and stresses, and our own optimiser moves the atoms and the cell, with the stress corrected for the finite cutoff."}, "values": {"volume_Å3_per_atom": 11.9, "density_g_per_cm3": 3.42, "formation_energy_eV_per_atom": -3.073, "band_gap_eV": 2.94, "least_direct_gap_eV": 3.04, "magnetic_order": "none"}, "structure": {"cell": {"a": 6.665, "b": 8.785, "c": 7.121, "beta": 114.02}, "sites": [["Ca", "4e", 0, 0.3285, 0.25], ["Ti", "4a", 0, 0, 0], ["Si", "4e", 0, 0.6803, 0.25], ["O", "4e", 0, 0.0689, 0.25], ["O", "8f", 0.0993, 0.2136, 0.6164], ["O", "8f", 0.1855, 0.4362, 0.9081]], "relaxed_in": "BEEF-vdW", "starting_structure": "a calculated one from the Materials Project", "before_relaxation": {"space_group": "C2/c", "cell": {"a": 6.637, "b": 8.791, "c": 7.118, "beta": 113.81}, "sites": [["Ca", "4e", 0, 0.3293, 0.25], ["Ti", "4a", 0, 0, 0], ["Si", "4e", 0, 0.6809, 0.25], ["O", "4e", 0, 0.0692, 0.25], ["O", "8f", 0.1004, 0.2129, 0.6161], ["O", "8f", 0.1856, 0.4358, 0.9088]]}}, "measured": ["Measured at 298 K, in space group P2_1/c: a = 6.562 Å, b = 8.714 Å, c = 7.068 Å and β = 113.82° (Taylor and Brown, American Mineralogist 61, 435, 1976; COD 9000509). The relaxed volume is 3.0% larger. The relaxed crystal is more symmetric than the measured one: its cell's shape differs by strains of up to 0.6%, and its atoms are displaced by up to 0.10 Å. The measured crystal has twice as many atoms in its primitive cell."], "notes_on_the_results": {"notes": ["Relaxed CaTiSiO₅: space group C2/c, 16 atoms in the primitive cell, 11.90 Å³ per atom, 3.42 g/cm³", "Neighbours: Ca has 9 O (7 at 2.28 to 2.62 and 2 at 3.29 Å) and 1 Si at 3.09 Å [2 more O at 3.60 Å]. Ti has 6 O (2 at 1.88, 2 at 2.01 and 2 at 2.05 Å) [TiO₆ octahedron]. Si has 4 O at 1.65 Å [SiO₄ tetrahedron, angles 103 to 112°]. O1 has 2 Ti at 1.88 Å (142° apart) and 1 Ca at 2.28 Å. O2 has 1 Si at 1.65 Å, 1 Ti at 2.05 Å (Si–O–Ti 128°) and 2 Ca at 2.47 and 2.62 Å. O3 has 1 Si at 1.65 Å, 1 Ti at 2.01 Å (Si–O–Ti 142°) and 2 Ca at 2.44 and 3.29 Å. The shortest Ti–Si distance is 3.33 Å, Ca–Ti 3.39 Å, Ti–Ti 3.56 Å and Si–Si 3.95 Å.", "Formation energy: −3.073 eV per atom, from fcc Ca (space group Fm-3m), hcp Ti (space group P6_3/mmc), Si (space group Fd-3m) and O₂ molecules.", "Magnetism: no moments survive from a start with parallel spins.", "Band gap (BEEF-vdW): 2.94 eV, indirect, from a point near k = (0.38, 0, −0.23) to Γ. The least direct gap is 3.04 eV, at a point near k = (0.23, 0, −0.03). Here k is in the reciprocal axes of the conventional cell."]}, "run_times": {"this_calculation": ["The learned potential PET-MAD, first guess at the structure, which DFT may not use (16 atoms): 13 s on 4 vCPUs (AMD EPYC).", "VASP, BEEF-vdW single point, 2 runs (16 atoms): 55 s (30 k-points, spin-polarised, light settings) and 3.1 min (120 k-points) on 32 vCPUs (AMD EPYC).", "The learned potential PET-OMat, finite-difference Hessian to precondition DFT's relaxation (16 atoms): 11 s on 4 vCPUs (AMD EPYC).", "VASP, BEEF-vdW relaxation (16 atoms, 30 k-points, 3 steps): 2.1 min on 32 vCPUs (AMD EPYC).", "VASP, BEEF-vdW single point with band energies (16 atoms, 48 k-points, bands at 168 k-points): 4.1 min on 32 vCPUs (AMD EPYC).", "Together these used 5.5 vCPU-hours."]}}